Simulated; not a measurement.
{"formula": "Rb2BeO2", "space_group": "C2/m", "property": "refractive index and optical absorption", "method": {"name": "r²SCAN by independent particles, moved to HSE06's gap, without excitons, local fields, phonons or spin–orbit coupling", "program": "dft", "known_error": "In our tests on 54 crystals with direct gaps over 1.2 eV, it missed the refractive index measured below the gap by 3% on average, while Abbe numbers were about a quarter too high, and absorption near the edge was often only half the measured."}, "notes": ["The onsets share the error of HSE06's gap. In our tests on 150 semiconductors to which it gave 1 to 4 eV, HSE06 missed the measured gap by 0.3 eV on average, and was up to about 1 eV too narrow in ionic ones.", "The remaining notes are on the crystal's structure and ground state.", "The gap in r²SCAN is typically 20 to 30% too narrow, by our tests."], "structure": {"cell": {"a": 11.849, "b": 5.505, "c": 8.414, "beta": 133.51}, "sites": [["Rb", "4i", 0.1226, 0, 0.4498], ["Rb", "4i", 0.279, 0, 0.1856], ["Be", "4i", 0.4705, 0, 0.8543], ["O", "4i", 0.3618, 0, 0.9046], ["O", "4i", 0.4227, 0, 0.6369]], "relaxed_in": "r²SCAN", "starting_structure": "a calculated one from the Open Quantum Materials Database"}, "values": {"refractive_index_at_long_wavelengths": 1.61, "electronic_permittivity": 2.59, "refractive_index_at_589_nm": 1.63, "refractive_index_at_589_nm_by_polarisation": {"at 16° from c": 1.62, "along b": 1.62, "at 27° from a": 1.67}, "birefringence_at_long_wavelengths": 0.045, "birefringence_at_589_nm": 0.056, "abbe_number": 34, "onset_of_direct_absorption_at_1_per_μm_eV": 4.04, "onset_above_band_gap_eV": 0.41, "onset_of_direct_absorption_at_10_per_μm_eV": 5.48, "direct_absorption_at_589_nm_per_μm": 0, "efficiency_of_an_ideal_solar_cell_0.5_μm_thick_by_direct_absorption_percent": 0.0}, "ground_state": {"method": "r²SCAN", "program": "dft", "energy_above_hull_meV_per_atom": 13, "magnetic_order": "none"}, "notes_on_the_results": {"notes": ["Every transition is moved up by 0.94 eV, which makes the least direct gap 3.72 eV, as in HSE06. The band gap in HSE06 is 3.63 eV, and without phonons nothing is absorbed between the two.", "The transition across r²SCAN's least direct gap, at Γ, is forbidden or nearly so: its Kane energy 2|p|²/m is under 0.01 eV. The first transition at that point whose mean Kane energy is 1 eV or more lies 0.30 eV higher.", "Direct absorption that is under 1 per μm, but can still matter in a thick piece, begins at the least direct gap of 3.72 eV.", "Some polarisation reaches 1 per μm at 4.01 eV, and at 4.65 eV all of them do, a spread of 0.64 eV. The first polarisation lies at 24° from a and the last along b, 90° apart.", "Up to 11 eV, the mean ε₂, smoothed by 0.1 eV, has peaks of 2.4 at 7.5 eV and 2.0 at 9.7 eV.", "The remaining notes are on the crystal's structure and ground state.", "The crystal lies 13 meV per atom above another structure of this formula, one built by analogy with a form of K₂BeO₂, in space group P2_1/c."]}, "run_times": {"this_property": ["HSE06 single point with band energies (10 atoms, 45 k-points, bands at 5 k-points): 12 s on 16 vCPUs (AMD EPYC).", "r²SCAN single point with independent-particle optics (10 atoms, 100 k-points, 71 bands, k·p interpolation between the k-points): 18 s on 4 vCPUs (AMD EPYC).", "r²SCAN single point with independent-particle optics (10 atoms, 100 k-points, 1 k-point for the optics, 19 empty bands): 12 s on 4 vCPUs (AMD EPYC).", "Together these used 5.2 vCPU-minutes."]}}